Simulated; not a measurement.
{"formula": "Cr5Rh6As", "space_group": "Immm", "property": "magnetic moments under pressure", "method": {"name": "r²SCAN, from cells of slightly less and more volume with the shape and atoms relaxed, at 0 K", "program": "dft", "known_error": "In our tests of r²SCAN on three strongly magnetic metals, the net moment's fall with pressure was within 12% of the measured one in two of them, but three times too small in YFe₂, and in 29 crystals whose d ln m/d ln V was 1 or more, another meta-GGA found no magnetic order in half, and typically differed by a factor of two in the rest."}, "notes": ["r²SCAN can give V, Cr or Mn moments that are too large, or that the real metal lacks, and may then make it far too soft. In one test, on ten metals in which a third or more of the atoms were of those elements and had at least 1 μB, three bulk moduli were 24 to 43% below the measured ones, and the rest within 18%.", "The remaining notes are on the crystal's structure and ground state.", "r²SCAN can give a metal moments that are too large, or that the real one lacks, and can choose the wrong order.", "r²SCAN's large moments on Cr made several metals' volumes over 5% too large in our tests."], "structure": {"cell": {"a": 3.98, "b": 6.979, "c": 11.81}, "sites": [["Cr", "2a", 0, 0, 0], ["Cr", "4i", 0, 0, 0.3114], ["Cr", "4j", 0.5, 0, 0.1512], ["Rh", "4h", 0, 0.2188, 0.5], ["Rh", "8l", 0, 0.2674, 0.1669], ["As", "2d", 0.5, 0, 0.5]], "relaxed_in": "r²SCAN", "starting_structure": "a calculated one from the Alexandria database"}, "values": {"log_moment_slope_with_log_volume": 1.07, "hydrostatic_bulk_modulus_GPa": 193}, "ground_state": {"method": "r²SCAN", "program": "dft", "energy_above_hull_meV_per_atom": 0, "magnetic_order": "antiferromagnetic"}, "notes_on_the_results": {"notes": ["With 2% less and more volume (steps of 0.02 in ln V), and the shape and atoms relaxed, in the same magnetic order, the pressure changes by +4.06 and −3.67 GPa, which is a bulk modulus of 193 GPa. Each 1% of volume changes a by 0.40%, b by 0.23% and c by 0.37%.", "The integral of the spin density's size, which is 1.39 μB per atom, changes by −2.17% when squeezed and by +2.13% when stretched, so d ln m/d ln V is 1.07."]}, "run_times": {"this_property": ["r²SCAN relaxation in a fixed cell, 8 runs (24 atoms, 270 k-points, spin-polarised): from 43 s (2 steps) to 63 s (4 steps) on 16 vCPUs (AMD EPYC), summing to 7.1 min."]}}